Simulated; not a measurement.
{"formula": "InAl3P4", "space_group": "P-43m", "property": "a dopant's or impurity's charge states, levels and formation energy", "of": {"defect": "interstitial Ta"}, "series": ["Guests between the atoms in InAl3P4 (P-43m)", "Ta between the atoms in different crystals"], "results": {"r²SCAN": {"method": {"name": "r²SCAN supercell at one k-point, searched from several starting structures in PBEsol, corrected for its size, and set against HSE06's band edges, with the energies of the states that are stable or nearly so from a larger supercell of 96 atoms", "program": "VASP 6.6.1 for the supercells and the alignment of the band edges, and our DFT code for the host's permittivities, gap in HSE06 and competing phases, with our own scripts for the search, the relaxations and the size correction", "known_error": "As it's run here, against 10 measured levels of interstitials (all in Si or Ge), this method was 0.08 eV off on average, or 7% of the gap (18% at worst), where guessing mid-gap is 27% off. Any that it didn't find in the gap (2) count as at its edge. That passed our mark. As it's run here, against 33 measured levels of 4d and 5d metals on a site (21 in Si or Ge), this method was 0.18 eV off on average, or 14% of the gap (35% at worst), and mostly too high, where guessing mid-gap is 26% off. Any that it didn't find in the gap (5) count as at its edge. That passed our mark. The tests of the method as it's run here weren't blind: the calculation, and our rules for which values count, were refined after results on those cases had been seen, though nothing was fitted to them. Formation energies were checked only for 8 interstitial 3d metals in Si, and were 0.43 eV (16%) from measured ones on average, and mostly too low.", "formation_energies": "They are VASP's, all lowered by 0.04 eV, which is our DFT code's difference from it on single points at a charge of +2, each with its own elements. That is because VASP's PAW files here are lighter."}, "values": {"host_band_gap_in_HSE06_eV": 2.4, "stable_charges": [4, 2, 1, 0, -1], "transition_levels": [{"charges": "+4/+2", "above_valence_band_eV": 0.23, "below_conduction_band_eV": 2.18}, {"charges": "+2/+1", "above_valence_band_eV": 1.26, "below_conduction_band_eV": 1.14}, {"charges": "+1/0", "above_valence_band_eV": 1.8, "below_conduction_band_eV": 0.61}, {"charges": "0/-1", "above_valence_band_eV": 2.3, "below_conduction_band_eV": 0.1}], "formation_energy_with_fermi_level_at_valence_band_top_eV": {"+5": 2.04, "+4": 2.02, "+3": 2.38, "+2": 2.47, "+1": 3.73, "0": 5.53, "-1": 7.83}, "formation_energy_with_fermi_level_in_mid_gap_eV": 4.87, "growth_for_these_energies": {"favours_the_defect": "most", "chemical_potentials_from_elements_at_0_K_eV": {"Ta": -1.29}, "in_equilibrium_with": ["the phases into which the crystal would decompose, in its place", "elemental In", "solid InP from the Materials Project", "solid TaP from the Materials Project"]}, "unpaired_electrons": {"+4": 1, "+2": 3, "+1": 2, "0": 1, "-1": 0}, "capture_of_a_carrier": {"charge_before": 1, "captures": "hole", "zero_phonon_line_eV": 1.26, "relaxation_energy_eV": 0.18, "mean_phonon_energy_meV": 38, "huang_rhys_factor": 4.8, "classical_barrier_to_nonradiative_capture_eV": 1.6, "emission_peak_if_radiative_eV": 1.08, "emission_width_at_300_K_eV": 0.25}}, "bader_charges": {"method": "Bader's partition of r²SCAN's density in our DFT code, on VASP's structures and spins, in units of e. They are usually much smaller than formal charges.", "by_the_cell's_charge": {"+4": {"guest": 1.45, "nearest_neighbours": [{"element": "P", "count": 4, "mean_charge": -1.72, "in_the_perfect_crystal": -1.89}]}, "+2": {"guest": 0.9, "nearest_neighbours": [{"element": "In", "count": 1, "mean_charge": 0.87, "in_the_perfect_crystal": 0.95}, {"element": "Al", "count": 3, "mean_charge": 2.19, "in_the_perfect_crystal": 2.2}, {"element": "P", "count": 6, "mean_charge": -1.83, "in_the_perfect_crystal": -1.89}]}, "+1": {"guest": 0.66, "nearest_neighbours": [{"element": "In", "count": 1, "mean_charge": 0.8, "in_the_perfect_crystal": 0.95}, {"element": "Al", "count": 3, "mean_charge": 2.2, "in_the_perfect_crystal": 2.2}, {"element": "P", "count": 6, "mean_charge": -1.87, "in_the_perfect_crystal": -1.89}]}, "0": {"guest": 0.39, "nearest_neighbours": [{"element": "In", "count": 1, "mean_charge": 0.77, "in_the_perfect_crystal": 0.95}, {"element": "Al", "count": 3, "mean_charge": 2.2, "in_the_perfect_crystal": 2.2}, {"element": "P", "count": 6, "mean_charge": -1.9, "in_the_perfect_crystal": -1.89}]}, "−1": {"guest": 0.14, "nearest_neighbours": [{"element": "In", "count": 1, "mean_charge": 0.73, "in_the_perfect_crystal": 0.95}, {"element": "Al", "count": 3, "mean_charge": 2.19, "in_the_perfect_crystal": 2.2}, {"element": "P", "count": 6, "mean_charge": -1.93, "in_the_perfect_crystal": -1.89}]}}}, "second_code": {"method": "Our DFT code repeated the stable states in r²SCAN as single points on VASP's structures and spins, with its own PAW files and its own energies of the elements. It then searched each for a lower electronic state, with the spin free and the atoms held. The structures, the band edges, any change in a larger supercell and any hydrogen-like estimate are taken from the first calculation, so those aren't checked.", "levels_above_valence_band": {"(+4/+2)": {"VASP_eV": 0.23, "dft_eV": 0.23, "difference_as_percent_of_the_gap": 0.0}, "(+2/+1)": {"VASP_eV": 1.26, "dft_eV": 1.26, "difference_as_percent_of_the_gap": 0.1}, "(+1/0)": {"VASP_eV": 1.8, "dft_eV": 1.79, "difference_as_percent_of_the_gap": -0.1}, "(0/−1)": {"VASP_eV": 2.3, "dft_eV": 2.29, "difference_as_percent_of_the_gap": -0.2}}, "formation_energy_from_the_elements_in_mid_gap": {"VASP_eV": 3.62, "dft_eV": 3.58, "difference_as_percent": -1.1}, "search_by_charge": {"+4": "It found no state more than 0.05 eV lower.", "+2": "It found no state more than 0.05 eV lower.", "+1": "It found no state more than 0.05 eV lower.", "0": "It found no state more than 0.05 eV lower.", "−1": "It found no state more than 0.05 eV lower."}}, "g0w0": {"method": "Our DFT code ran G₀W₀ from r²SCAN, without spin–orbit coupling, on the host's own cell, with a k-mesh of 3×3×3, and on the defect's closed shells, with the supercell's 48 sites and one k-point. A closed shell's quasiparticle gives the level with the atoms held, and our own code corrects that for the cell's size, taking its charge as a point. VASP's energy of the relaxation that follows is added where an electron leaves, and subtracted where one arrives. A level that takes several electrons at once is the mean of its steps. These levels weren't converged in the cell's size or checked against measurements, and a d or f level can depend strongly on the functional from which G₀W₀ starts.", "host's_gap_eV": 2.68, "levels": {"(0/−1)": {"r²SCAN's_level_as_percent_of_HSE06's_gap": 96, "G₀W₀'s_level_above_its_valence_band_eV": 2.48, "as_percent_of_its_gap": 92, "steps": [{"from_charge": -1, "to_charge": 0, "G₀W₀'s_level_with_the_atoms_held_eV": 2.35, "r²SCAN's_relaxation_energy_eV": 0.15, "change_in_a_larger_supercell_eV": -0.03}]}}}}, "HSE06": {"method": {"name": "HSE06 supercell at one k-point, with the atoms relaxed from where r²SCAN left them after a search in PBEsol, and corrected for its size, with r²SCAN's changes of energy in a larger supercell of 96 atoms", "program": "Our DFT code, after the semilocal runs in VASP 6.6.1, with our own scripts for the search, the relaxations and the size correction", "known_error": "As it's run here, against 9 measured levels of interstitials (all in Si or Ge), this method was 0.13 eV off on average, or 12% of the gap (28% at worst), where guessing mid-gap is 26% off. Any that it didn't find in the gap (2) count as at its edge. That missed our pass mark, since it lacked over a fifth of the levels. It gave no value for 1 more. As it's run here, against 33 measured levels of 4d and 5d metals on a site (21 in Si or Ge), this method was 0.12 eV off on average, or 10% of the gap (32% at worst), and mostly too high, where guessing mid-gap is 26% off. Any that it didn't find in the gap (6) count as at its edge. That passed our mark. The tests of the method as it's run here weren't blind: the calculation, and our rules for which values count, were refined after results on those cases had been seen, though nothing was fitted to them."}, "values": {"host_band_gap_eV": 2.4, "stable_charges": [4, 2, 1, 0, -1], "transition_levels": [{"charges": "+4/+2", "above_valence_band_eV": 0.16, "below_conduction_band_eV": 2.24}, {"charges": "+2/+1", "above_valence_band_eV": 1.27, "below_conduction_band_eV": 1.13}, {"charges": "+1/0", "above_valence_band_eV": 1.82, "below_conduction_band_eV": 0.58}, {"charges": "0/-1", "above_valence_band_eV": 2.31, "below_conduction_band_eV": 0.09}], "capture_of_a_carrier": {"charge_before": 1, "captures": "hole", "zero_phonon_line_eV": 1.27, "relaxation_energy_eV": 0.17, "mean_phonon_energy_meV": 38, "huang_rhys_factor": 4.3, "classical_barrier_to_nonradiative_capture_eV": 1.84, "emission_peak_if_radiative_eV": 1.1, "emission_width_at_300_K_eV": 0.24}}}, "DD-RSH-CAM": {"method": {"name": "DD-RSH-CAM supercell at one k-point, with the atoms relaxed from where r²SCAN left them after a search in PBEsol, and corrected for its size, with r²SCAN's changes of energy in a larger supercell of 96 atoms", "program": "Our DFT code, after the semilocal runs in VASP 6.6.1, with our own scripts for the search, the relaxations and the size correction", "known_error": "As it's run here, against 9 measured levels of interstitials (all in Si or Ge), this method was 0.23 eV off on average, or 20% of the gap (54% at worst), and mostly too high, where guessing mid-gap is 26% off. Any that it didn't find in the gap (2) count as at its edge. That missed our pass mark, since it lacked over a fifth of the levels. It gave no value for 1 more. As it's run here, against 31 measured levels of 4d and 5d metals on a site (21 in Si or Ge), this method was 0.17 eV off on average, or 13% of the gap (32% at worst), and mostly too high, where guessing mid-gap is 25% off. Any that it didn't find in the gap (6) count as at its edge. That passed our mark. It gave no value for 2 more. The tests of the method as it's run here weren't blind: the calculation, and our rules for which values count, were refined after results on those cases had been seen, though nothing was fitted to them."}, "values": {"host_band_gap_eV": 2.55, "stable_charges": [4, 2, 1, 0, -1], "transition_levels": [{"charges": "+4/+2", "above_valence_band_eV": 0.21, "below_conduction_band_eV": 2.33}, {"charges": "+2/+1", "above_valence_band_eV": 1.38, "below_conduction_band_eV": 1.17}, {"charges": "+1/0", "above_valence_band_eV": 1.9, "below_conduction_band_eV": 0.65}, {"charges": "0/-1", "above_valence_band_eV": 2.39, "below_conduction_band_eV": 0.16}], "capture_of_a_carrier": {"charge_before": 1, "captures": "hole", "zero_phonon_line_eV": 1.38, "relaxation_energy_eV": 0.16, "mean_phonon_energy_meV": 39, "huang_rhys_factor": 4.1, "classical_barrier_to_nonradiative_capture_eV": 2.33, "emission_peak_if_radiative_eV": 1.22, "emission_width_at_300_K_eV": 0.23}}}}, "agreement": "The functionals r²SCAN, HSE06 and DD-RSH-CAM agree that this defect can turn positive (a donor level) or negative (an acceptor level), and that it is stable at a charge of +4, +2, +1, 0 and −1. A level counts here however deep it is, and needn't dope the crystal. Of the levels that can be compared, (+4/+2) differs most: r²SCAN, HSE06 and DD-RSH-CAM put it 10%, 7% and 8% of the way up their gaps, and differ by 3% of the gap. These results aren't independent: the hybrids start from r²SCAN's structures and spins, or from each other's, and try no other charge, and r²SCAN takes HSE06's band edges.", "formation_energy_from_the_elements_in_mid_gap": {"about": "The guest comes from its element at 0 K, and any atom that it replaces returns to its own, so no compound limits their chemical potentials. The Fermi level is in the middle of HSE06's gap, and each method has its own lowest charge there. The elements have r²SCAN's structures and magnetic orders in each method, but for weak moments and moves worth under 0.05 eV, and any change that r²SCAN found in a larger supercell is added in each. Unless it's noted otherwise, the r²SCAN and rev-vdW-DF2 values are VASP's, shifted by our DFT code's difference from it on single points in r²SCAN. The HSE06 value comes from the same code and supercells as its levels, with no dispersion forces. The rev-vdW-DF2 value comes from single points in VASP on r²SCAN's structures and spins, at each charge within 0.5 eV of the lowest in r²SCAN. HSE06's and rev-vdW-DF2's formation energies haven't been checked against measurements. The charge in mid-gap is +2 in r²SCAN, +2 in HSE06, +1 in rev-vdW-DF2. HSE06's value rests on elemental Ta, and a hybrid is poorly suited to a metal with partly filled d bands.", "r²SCAN": {"program": "VASP, shifted towards our DFT code", "charge": 2, "energy_eV": 3.58}, "HSE06": {"program": "our DFT code", "charge": 2, "energy_eV": 3.52, "by_charge_with_fermi_level_at_valence_band_top_eV": {"+4": 0.8, "+2": 1.11, "+1": 2.38, "0": 4.2, "−1": 6.52}}, "rev-vdW-DF2": {"program": "VASP, shifted towards our DFT code", "charge": 1, "energy_eV": 3.76}, "agreement": {"on_the_sign": "they agree", "spread_eV": 0.24, "spread_as_percent_of_the_mean_size": 7}}, "explaining_quantities": {"about": "These are for the first supercell, and the charges that came out stable, except those whose energy is only an estimate. Each functional relaxes from the last one's structure, and stops once it's predicted to gain under 8 meV more (16 in r²SCAN, after its first step), so distances may be a few hundredths of an Å off its own minimum, or still the last one's. One k-point can split bonds that should be equal, by as much as 6% for a soft centre in a narrow gap, and so a splitting of that size doesn't show a real distortion. A guest's move off its site may be false too. Orbitals are Kohn–Sham ones at the supercell's one k-point, which misses the band edges, and count from that functional's own valence-band top with no correction for the cell's charge, so they aren't transition levels. The nearest atoms needn't all be bonded.", "host_band_edges_on_r²SCAN's_structure_with_the_mean_potentials_aligned": {"r²SCAN": {"valence_band_top_eV": 0.0, "conduction_band_bottom_eV": 2.06}, "HSE06": {"valence_band_top_eV": -0.28, "conduction_band_bottom_eV": 2.12}}, "host_static_permittivity_in_r²SCAN_principal_values": [10.2, 10.2, 10.2], "r²SCAN": {"moments_and_shares": "within VASP's atomic spheres", "by_charge": {"+4": {"nearest_atoms_Å": {"P": [2.34, 2.36, 2.38, 2.4]}, "largest_move_of_a_host_atom_Å": 0.26, "the_cell's_moment_μB": 1, "moment_on_the_guest_μB": 0.35, "highest_filled_orbital": {"eV": 0.76, "percent_on_the_guest": 54}, "lowest_empty_orbital": {"eV": 1.08, "percent_on_the_guest": 54}}, "+2": {"nearest_atoms_Å": {"Al": [2.63, 2.65, 2.65], "P": [2.7, 2.71, 2.71, 2.79, 2.79, 2.79], "In": [2.76]}, "largest_move_of_a_host_atom_Å": 0.35, "the_cell's_moment_μB": 3, "moment_on_the_guest_μB": 1.49, "highest_filled_orbital": {"eV": 0.46, "percent_on_the_guest": 61}, "lowest_empty_orbital": {"eV": 1.54, "percent_on_the_guest": 57}}, "+1": {"nearest_atoms_Å": {"Al": [2.58, 2.64, 2.64], "P": [2.69, 2.7, 2.71, 2.8, 2.8, 2.88], "In": [2.71]}, "largest_move_of_a_host_atom_Å": 0.31, "the_cell's_moment_μB": 2, "moment_on_the_guest_μB": 1.0, "highest_filled_orbital": {"eV": 1.25, "percent_on_the_guest": 60}, "lowest_empty_orbital": {"eV": 1.73, "percent_on_the_guest": 63}}, "0": {"nearest_atoms_Å": {"Al": [2.58, 2.59, 2.59], "In": [2.69], "P": [2.7, 2.7, 2.74, 2.82, 2.82, 2.85]}, "largest_move_of_a_host_atom_Å": 0.29, "the_cell's_moment_μB": 1, "moment_on_the_guest_μB": 0.52, "highest_filled_orbital": {"eV": 1.45, "percent_on_the_guest": 66}, "lowest_empty_orbital": {"eV": 2.06, "percent_on_the_guest": 65}}, "-1": {"nearest_atoms_Å": {"Al": [2.55, 2.56, 2.57], "In": [2.67], "P": [2.72, 2.72, 2.73, 2.8, 2.84, 2.84]}, "largest_move_of_a_host_atom_Å": 0.28, "the_cell's_moment_μB": 0, "highest_filled_orbital": {"eV": 1.72, "percent_on_the_guest": 67}, "lowest_empty_orbital": {"eV": 2.52, "percent_on_the_guest": 21}}}}, "HSE06": {"moments_and_shares": "Hirshfeld's and Voronoi's, in our DFT code", "by_charge": {"+4": {"nearest_atoms_Å": {"P": [2.36, 2.37, 2.39, 2.41]}, "largest_move_of_a_host_atom_Å": 0.26, "the_cell's_moment_μB": 1, "moment_on_the_guest_μB": 0.41, "highest_filled_orbital": {"eV": 0.75, "percent_on_the_guest": 30}, "lowest_empty_orbital": {"eV": 1.5, "percent_on_the_guest": 27}}, "+2": {"nearest_atoms_Å": {"Al": [2.65, 2.66, 2.66], "P": [2.68, 2.69, 2.69, 2.77, 2.78, 2.78], "In": [2.77]}, "largest_move_of_a_host_atom_Å": 0.35, "the_cell's_moment_μB": 3, "moment_on_the_guest_μB": 1.69, "highest_filled_orbital": {"eV": 0.48, "percent_on_the_guest": 39}, "lowest_empty_orbital": {"eV": 2.04, "percent_on_the_guest": 29}}, "+1": {"nearest_atoms_Å": {"Al": [2.59, 2.66, 2.66], "P": [2.68, 2.68, 2.69, 2.78, 2.79, 2.86], "In": [2.72]}, "largest_move_of_a_host_atom_Å": 0.31, "the_cell's_moment_μB": 2, "moment_on_the_guest_μB": 1.14, "highest_filled_orbital": {"eV": 1.33, "percent_on_the_guest": 36}, "lowest_empty_orbital": {"eV": 2.22, "percent_on_the_guest": 26}}, "0": {"nearest_atoms_Å": {"Al": [2.6, 2.61, 2.61], "P": [2.67, 2.67, 2.73, 2.79, 2.8, 2.84], "In": [2.72]}, "largest_move_of_a_host_atom_Å": 0.3, "the_cell's_moment_μB": 1, "moment_on_the_guest_μB": 0.59, "highest_filled_orbital": {"eV": 1.56, "percent_on_the_guest": 36}, "lowest_empty_orbital": {"eV": 2.59, "percent_on_the_guest": 32}}, "-1": {"nearest_atoms_Å": {"Al": [2.57, 2.57, 2.58], "In": [2.7], "P": [2.71, 2.71, 2.71, 2.79, 2.83, 2.83]}, "largest_move_of_a_host_atom_Å": 0.29, "the_cell's_moment_μB": 0, "highest_filled_orbital": {"eV": 1.78, "percent_on_the_guest": 39}, "lowest_empty_orbital": {"eV": 2.9, "percent_on_the_guest": 6}}}}, "DD-RSH-CAM": {"moments_and_shares": "Hirshfeld's and Voronoi's, in our DFT code", "by_charge": {"+4": {"nearest_atoms_Å": {"P": [2.36, 2.38, 2.4, 2.42]}, "largest_move_of_a_host_atom_Å": 0.27, "the_cell's_moment_μB": 1, "moment_on_the_guest_μB": 0.42, "highest_filled_orbital": {"eV": 0.71, "percent_on_the_guest": 30}, "lowest_empty_orbital": {"eV": 1.66, "percent_on_the_guest": 26}}, "+2": {"nearest_atoms_Å": {"Al": [2.65, 2.66, 2.66], "P": [2.68, 2.69, 2.69, 2.77, 2.78, 2.78], "In": [2.78]}, "largest_move_of_a_host_atom_Å": 0.36, "the_cell's_moment_μB": 3, "moment_on_the_guest_μB": 1.71, "highest_filled_orbital": {"eV": 0.41, "percent_on_the_guest": 39}, "lowest_empty_orbital": {"eV": 2.24, "percent_on_the_guest": 28}}, "+1": {"nearest_atoms_Å": {"Al": [2.59, 2.66, 2.66], "P": [2.67, 2.68, 2.69, 2.78, 2.79, 2.86], "In": [2.73]}, "largest_move_of_a_host_atom_Å": 0.32, "the_cell's_moment_μB": 2, "moment_on_the_guest_μB": 1.16, "highest_filled_orbital": {"eV": 1.34, "percent_on_the_guest": 35}, "lowest_empty_orbital": {"eV": 2.4, "percent_on_the_guest": 24}}, "0": {"nearest_atoms_Å": {"Al": [2.59, 2.6, 2.6], "P": [2.68, 2.68, 2.73, 2.8, 2.8, 2.84], "In": [2.72]}, "largest_move_of_a_host_atom_Å": 0.3, "the_cell's_moment_μB": 1, "moment_on_the_guest_μB": 0.62, "highest_filled_orbital": {"eV": 1.53, "percent_on_the_guest": 35}, "lowest_empty_orbital": {"eV": 2.76, "percent_on_the_guest": 31}}, "-1": {"nearest_atoms_Å": {"Al": [2.56, 2.57, 2.57], "In": [2.7], "P": [2.71, 2.71, 2.71, 2.8, 2.83, 2.83]}, "largest_move_of_a_host_atom_Å": 0.29, "the_cell's_moment_μB": 0, "highest_filled_orbital": {"eV": 1.74, "percent_on_the_guest": 39}, "lowest_empty_orbital": {"eV": 3.06, "percent_on_the_guest": 6}}}}}, "structure": {"host": {"relaxed_in": "r²SCAN", "relaxed_by": "our DFT code", "cell": {"a": 5.579}, "sites": [["In", "1a", 0, 0, 0], ["Al", "3c", 0, 0.5, 0.5], ["P", "4e", 0.261, 0.261, 0.261]], "starting_structure": "an ordered model of a disordered alloy, made by putting other elements into a structure from the Materials Project or the Crystallography Open Database and relaxing it with the learned potential PET-OMat"}, "defect_in_r²SCAN": {"supercell_vectors_Å": [[-5.579, -5.579, 5.579], [-5.579, 5.579, 5.579], [-5.579, 0.0, -11.159]], "the_16_nearest_atoms_from_the_guest_by_charge_Å": {"+4": [["P", 1.34, -1.35, 1.36], ["P", 1.34, 1.41, -1.32], ["P", -1.38, 1.36, 1.37], ["P", -1.45, -1.34, -1.37], ["Al", -0.07, -0.02, -2.95], ["Al", -0.04, -2.97, -0.03], ["Al", 3.0, 0.02, 0.0], ["Al", -0.04, 0.04, 3.01], ["Al", -0.01, 3.03, 0.03], ["Al", -3.03, -0.02, -0.03], ["In", 2.64, -2.68, -2.71], ["In", -2.71, -2.67, 2.66], ["P", 1.31, -1.34, -4.29], ["P", -1.39, 1.37, -4.25], ["P", 4.27, -1.37, -1.36], ["P", -1.41, 4.27, -1.35]], "+2": [["Al", -1.51, -1.52, 1.53], ["Al", -1.54, 1.53, -1.52], ["Al", 1.53, 1.52, 1.53], ["P", -0.05, 2.7, 0.05], ["P", -2.7, 0.04, 0.05], ["P", -0.02, 0.04, 2.71], ["In", 1.59, -1.6, -1.6], ["P", -0.09, 0.05, -2.79], ["P", 2.79, 0.05, 0.07], ["P", -0.06, -2.79, 0.06], ["P", -2.61, 2.62, 2.6], ["Al", 1.37, 1.37, -4.17], ["Al", -1.41, -4.16, -1.4], ["Al", 1.41, -4.16, 1.41], ["Al", -1.36, 1.37, 4.19], ["Al", 4.19, 1.38, -1.37]], "+1": [["Al", -1.46, -1.53, 1.48], ["Al", -1.53, 1.52, -1.52], ["Al", 1.52, 1.52, 1.53], ["P", -0.06, 2.69, 0.06], ["P", -2.7, 0.07, 0.05], ["In", 1.53, -1.61, -1.55], ["P", -0.02, 0.06, 2.71], ["P", 2.79, 0.09, 0.09], ["P", -0.11, 0.08, -2.8], ["P", -0.08, -2.87, 0.09], ["P", -2.64, 2.63, 2.63], ["Al", 1.37, 1.38, -4.16], ["Al", 4.15, -1.39, 1.4], ["Al", 4.18, 1.39, -1.37], ["Al", -1.36, 1.37, 4.19], ["Al", -1.41, -1.4, -4.16]], "0": [["Al", -1.46, -1.52, 1.47], ["Al", -1.47, 1.53, -1.48], ["Al", 1.48, 1.53, 1.47], ["In", 1.54, -1.59, -1.54], ["P", -2.69, 0.06, 0.05], ["P", -0.03, 0.06, 2.7], ["P", -0.07, 2.74, 0.07], ["P", -0.11, 0.08, -2.81], ["P", 2.81, 0.08, 0.09], ["P", -0.08, -2.85, 0.08], ["P", -2.63, 2.66, 2.63], ["Al", 1.36, 1.39, -4.16], ["Al", -1.34, 1.38, 4.17], ["In", -4.15, -1.42, -1.38], ["Al", 4.16, -1.39, 1.39], ["Al", 4.17, 1.4, -1.36]], "-1": [["Al", -1.48, -1.45, 1.49], ["Al", -1.48, 1.48, -1.47], ["Al", 1.48, 1.49, 1.48], ["In", 1.56, -1.51, -1.56], ["P", -2.72, 0.08, 0.08], ["P", -0.05, 0.08, 2.72], ["P", -0.06, 2.73, 0.06], ["P", -0.08, -2.8, 0.08], ["P", 2.84, 0.1, 0.12], ["P", -0.12, 0.1, -2.84], ["Al", -1.39, -4.14, -1.37], ["Al", 1.39, -4.14, 1.39], ["In", -4.16, -1.38, -1.38], ["Al", 1.37, 1.39, -4.16], ["P", -2.65, 2.67, 2.64], ["Al", 4.16, -1.37, 1.41]]}}}, "notes": {"on all the methods": ["Charges from +5 to −1 were calculated, in a supercell of 48 atoms whose images lie 9.7 Å apart. There, at one mean-value k-point, away from Γ, VASP relaxed 229 defect structures with PBEsol, and then, with r²SCAN, the best at each charge that the defect held. A relaxation stops, often at its first step in the second functional, once it is predicted to gain under 4 meV more in the first or 8 meV in the second (16 after its first step), and that gain is counted. One that runs out of steps may have up to 50 meV left. The size correction (after Kumagai and Oba) uses a static permittivity of 10.2. Of the structures in PBEsol, 168 began from random places, at charges of +5, +4, +3, +2, +1, 0 and −1. An earlier best structure at each such charge was also relaxed further in PBEsol, towards a tolerance of 0.2 meV. Where PBEsol left other forms near the best there, the lowest few were relaxed in r²SCAN too. Last, one in PBEsol began from the best structure of a nearby charge. That stage, with its finds carried to nearby charges, lowered the first supercell's own state by 0.12 eV at +5, 0.10 eV at +4 and 0.26 eV at +3.", "Only its likeliest places and some random ones were calculated, so a lower one may have been missed.", "A guest that takes a host atom's site, and leaves that atom between the others, can count as this defect too, but the search often misses such forms. The values aren't compared with those of the two as separate defects, which may cost less.", "Only the nearest neighbours are listed, so longer bonds may be left out.", "Every value leaves out spin–orbit coupling, which in r²SCAN narrows the host's gap by 0.04 eV (2%). It is strong in the 5d shell of Ta, so any level or spin that involves that shell is less sure.", "The host was relaxed with its symmetry kept. On a coarser k-mesh that both codes took, VASP's gap with the supercell's PAW files differs from our DFT code's in HSE06 by +0.001 eV (+0.1%), and in DD-RSH-CAM by +0.004 eV (+0.1%).", "DD-RSH-CAM's share of exact exchange comes from the electronic permittivity in r²SCAN, and wasn't made self-consistent. Fitted to the screening in the random-phase approximation on r²SCAN's bands, its inverse range is 1.23 Å⁻¹.", "The search can still miss a lower structure. In 91 settled defects of a random sample, twelve further random starting structures at each charge that they held lowered the least energy at some Fermi level by over 0.1 eV in 11, in r²SCAN's first supercell. The median of those falls was 0.4 eV (17% of the gap), and the largest 1.9 eV. Counting unstable charges too, 27 of 424 states fell by over 0.1 eV. This record's search had one more round than was tested there, and how often that still misses a structure wasn't measured.", "At a charge of +5, +4 and +3, the search's last stage replaced its earlier state, for a gain of under 0.5 eV. That earlier state could still be the lower in a larger supercell or a hybrid.", "To scale any error here, 0.1 eV is 4.2% of this crystal's gap in HSE06. The tests and other runs of ours that the methods' notes cite mostly used earlier builds of the programs."], "on r²SCAN": ["Aligned by the mean electrostatic potential, HSE06's valence-band top lies 0.28 eV below r²SCAN's, and its conduction-band bottom 0.06 eV above r²SCAN's, whose gap is 2.06 eV with the supercell's settings. Unless it is said below, a deep level stays put while those edges move, so its depth changes by that edge's shift.", "With r²SCAN, VASP also relaxed the states that are stable or nearly so in a larger supercell, of 96 atoms whose images lie 13.7 Å apart, and corrected them likewise. That changed their energies by −0.32 eV at +5, −0.18 eV at +4, +0.17 eV at +3, +0.05 eV at +2, +0.06 eV at +1, +0.11 eV at 0 and +0.08 eV at −1. The results include those changes, while the structures and the relaxation that follows a capture are the first cell's. Any other charge takes the change of the nearest one that was repeated. Counting from the valence-band top, the first cell alone gave (+4/+3) at 0.01 eV; (+3/+2) at 0.21 eV; (+2/+1) at 1.25 eV; (+1/0) at 1.74 eV; (0/−1) at 2.33 eV. A still larger cell might move (+4/+2) by up to as much again, either way.", "The level (+4/+2) takes more than one electron at once (negative U), and there the charge +3 lies 0.14 eV higher.", "At a charge of +2, with three unpaired electrons and 83% of the atoms' spin on one Ta, it has 3 Al at 2.64 Å, 6 P at 2.70 to 2.79 Å and 1 In at 2.76 Å. At a charge of +4, with one unpaired electron and 68% of the atoms' spin on one Ta, it has 4 P at 2.34 to 2.40 Å. At a charge of +1, with two unpaired electrons and 83% of the atoms' spin on one Ta, it has 3 Al at 2.58 to 2.64 Å, 6 P at 2.69 to 2.88 Å and 1 In at 2.71 Å. At a charge of 0, with one unpaired electron and 82% of the atoms' spin on one Ta, it has 3 Al at 2.58 Å, 1 In at 2.69 Å and 6 P at 2.70 to 2.85 Å. At a charge of −1, it has 3 Al at 2.56 Å, 1 In at 2.67 Å and 6 P at 2.72 to 2.84 Å.", "These energies put the crystal 12 meV per atom above its competing phases of other formulas, which is within the functional's error, so it is taken as level with them, which narrows the chemical potentials' range or fixes them. From its element at 0 K, whatever else that would form, it costs 1.29 eV less.", "At a charge of +1 the defect can capture a hole from the valence-band top, which frees 1.26 eV. The atoms then move, by 1.3 amu^½ Å in mass-weighted distance, and give 0.18 eV to phonons, so the emission peaks at 1.08 eV. Of that relaxation, 0.06 eV is the correction for the cell's size, mostly for the ions' polarisation beyond it. The motion and its forces are only those within the cell. By the forces that set off that motion, the phonons' mean energy is 38 meV, and so the Huang–Rhys factor is 4.8. That makes the band 0.19 eV wide at half its height in the cold, and 0.25 eV at 300 K. The two states' parabolas cross 1.6 eV up, which is the classical barrier to capture without light. Any error in HSE06's gap passes into these energies. Stiff modes rule the phonons' mean energy, so the Huang–Rhys factor is a lower bound. This isn't the light of a transition within Ta's own d or f shells, which wasn't calculated. In our tests of an earlier version of this method in GaN, emission peaks were 0.15 to 0.9 eV too low, or 4 to 26% of its gap.", "Where Ta has a partly filled d or f shell, its levels are less sure, since r²SCAN misplaces such a shell. That near the valence-band top, and at so high a charge, (+4/+2) may not lie in the gap at all, given the error of the correction for the cell's size.", "At a charge of +5, where it isn't stable, the last carriers may be the band's own, which only so small a cell holds near the defect. The size correction reaches 5.1 eV in the first supercell, so the energy at a charge of +5, +4 and +3 is less sure. The level (+4/+2) lies inside r²SCAN's own valence band, and would leave the gap if it moved with that edge to HSE06's. The level (0/−1) lies so near the conduction-band bottom that the charge −1 may not be stable. HSE06 often makes so wide a gap too narrow, by a few tenths of an eV or, in the widest, by over 2 eV, so levels may lie further from one edge or both than is given, and one just inside the true gap may be missed. The edges' error also passes into the formation energies of charged states, and of those with a shallow or localised carrier.", "The chemical potentials rest on energies at 0 K in r²SCAN, by our DFT code, of the elements, the host and any competing phases, each relaxed within its symmetry and searched for lower magnetic states in small cells. Those phases were picked from lists of known and predicted crystals by earlier calculations and learned potentials' estimates, so one may have been missed. Unmeasured cells that seem to be only the host with a little of the guest weren't counted."], "on HSE06": ["Our DFT code then relaxed the perfect cell and seven of the defect's structures in HSE06, on the same lattice. The perfect cell's atoms moved by up to 0.01 Å, which gained 0.00 eV, and the defect's structures were given the same moves beforehand. The valence-band top and the gap of 2.40 eV are HSE06's by our DFT code for the crystal's own cell, whose atoms were relaxed likewise, but on a k-mesh and with its symmetry kept. That hardly changed the gap.", "At each structure's end our DFT code searched for a lower electronic state, with the net spin free. The atoms were held in that search, so it can miss a state that is lower only once they have moved. For the states that count it found none more than 0.03 eV lower.", "With r²SCAN, VASP also relaxed the states that are stable or nearly so in a larger supercell, of 96 atoms whose images lie 13.7 Å apart, and corrected them likewise. That changed their energies by −0.32 eV at +5, −0.18 eV at +4, +0.17 eV at +3, +0.05 eV at +2, +0.06 eV at +1, +0.11 eV at 0 and +0.08 eV at −1. HSE06 wasn't run in that cell, and its energies at those charges are given the same changes. A still larger cell might move a level by up to as much again, either way. Any other charge takes the change of the nearest one that was repeated.", "As the Fermi level rises through the gap, the defect's charge goes from +4 to +2, then +1, then 0, then −1. (+4/+2) lies 0.16 eV above the valence-band top and 2.24 eV below the conduction-band bottom. It takes more than one electron at once (negative U), and there the charge +3 lies 0.12 eV higher. (+2/+1) lies 1.27 eV above the valence-band top and 1.13 eV below the conduction-band bottom. (+1/0) lies 1.82 eV above the valence-band top and 0.58 eV below the conduction-band bottom. (0/−1) lies 2.31 eV above the valence-band top and 0.09 eV below the conduction-band bottom.", "Counting from the valence-band top, the study from r²SCAN's energies, in the same gap, has (+4/+2) at 0.23 eV; (+2/+1) at 1.26 eV; (+1/0) at 1.80 eV; (0/−1) at 2.30 eV.", "At a charge of +4, with one unpaired electron and 42% of the atoms' spin on one Ta, it has 4 P at 2.36 to 2.41 Å. At a charge of +2, with three unpaired electrons and 56% of the atoms' spin on one Ta, it has 3 Al at 2.66 Å, 6 P at 2.68 to 2.78 Å and 1 In at 2.77 Å. At a charge of +1, with two unpaired electrons and 57% of the atoms' spin on one Ta, it has 3 Al at 2.59 to 2.66 Å, 6 P at 2.68 to 2.86 Å and 1 In at 2.72 Å. At a charge of 0, with one unpaired electron and 59% of the atoms' spin on one Ta, it has 3 Al at 2.60 Å, 6 P at 2.67 to 2.84 Å and 1 In at 2.72 Å. At a charge of −1, it has 3 Al at 2.57 Å, 1 In at 2.70 Å and 6 P at 2.71 to 2.83 Å.", "The defect's own relaxation in HSE06 gained 0.01 eV at +5, 0.01 eV at +4, 0.02 eV at +3, 0.02 eV at +2, 0.02 eV at +1, 0.02 eV at 0 and 0.01 eV at −1.", "At a charge of +1 the defect can capture a hole from the valence-band top, which frees 1.27 eV. The atoms then move, by 1.4 amu^½ Å in mass-weighted distance, and give 0.17 eV to phonons, so the emission peaks at 1.10 eV. Of that relaxation, 0.06 eV is the correction for the cell's size, mostly for the ions' polarisation beyond it. The motion and its forces are only those within the cell. By the forces that set off that motion, the phonons' mean energy is 38 meV, and so the Huang–Rhys factor is 4.3. That makes the band 0.19 eV wide at half its height in the cold, and 0.24 eV at 300 K. The two states' parabolas cross 1.8 eV up, which is the classical barrier to capture without light. Any error in HSE06's gap passes into these energies. Stiff modes rule the phonons' mean energy, so the Huang–Rhys factor is a lower bound. This isn't the light of a transition within Ta's own d or f shells, which wasn't calculated. This hybrid's light, as it's calculated here, wasn't checked against measurement.", "Where Ta has a partly filled d or f shell, its levels are less sure, since its starting structures and spins come from semilocal functionals, and a hybrid too can misplace such a shell. That near the valence-band top, and at so high a charge, (+4/+2) may not lie in the gap at all, given the error of the correction for the cell's size.", "The level (0/−1) lies so near the conduction-band bottom that the charge −1 may not be stable. HSE06 often makes so wide a gap too narrow, by a few tenths of an eV or, in the widest, by over 2 eV, so levels may lie further from one edge or both than is given, and one just inside the true gap may be missed."], "on DD-RSH-CAM": ["Our DFT code then relaxed the perfect cell and seven of the defect's structures in DD-RSH-CAM, on the same lattice. The perfect cell's atoms hardly moved. The valence-band top and the gap of 2.55 eV are DD-RSH-CAM's by our DFT code for the crystal's own cell, whose atoms were relaxed likewise, but on a k-mesh and with its symmetry kept. That hardly changed the gap. DD-RSH-CAM's share of exact exchange falls from 100% at short range to 13% at long range, which is the inverse of the crystal's electronic permittivity, and is half way between at 0.4 Å.", "At each structure's end our DFT code searched for a lower electronic state, with the net spin free. The atoms were held in that search, so it can miss a state that is lower only once they have moved. For the states that count it found none more than 0.03 eV lower.", "With r²SCAN, VASP also relaxed the states that are stable or nearly so in a larger supercell, of 96 atoms whose images lie 13.7 Å apart, and corrected them likewise. That changed their energies by −0.32 eV at +5, −0.18 eV at +4, +0.17 eV at +3, +0.05 eV at +2, +0.06 eV at +1, +0.11 eV at 0 and +0.08 eV at −1. DD-RSH-CAM wasn't run in that cell, and its energies at those charges are given the same changes. A still larger cell might move a level by up to as much again, either way. Any other charge takes the change of the nearest one that was repeated.", "As the Fermi level rises through the gap, the defect's charge goes from +4 to +2, then +1, then 0, then −1. (+4/+2) lies 0.21 eV above the valence-band top and 2.33 eV below the conduction-band bottom. It takes more than one electron at once (negative U), and there the charge +3 lies 0.12 eV higher. (+2/+1) lies 1.38 eV above the valence-band top and 1.17 eV below the conduction-band bottom. (+1/0) lies 1.90 eV above the valence-band top and 0.65 eV below the conduction-band bottom. (0/−1) lies 2.39 eV above the valence-band top and 0.16 eV below the conduction-band bottom.", "Counting from the valence-band top, the study from r²SCAN's energies, in HSE06's gap of 2.4 eV, has (+4/+2) at 0.23 eV; (+2/+1) at 1.26 eV; (+1/0) at 1.80 eV; (0/−1) at 2.30 eV. That puts (+4/+2) 2.18 eV, (+2/+1) 1.14 eV, (+1/0) 0.61 eV and (0/−1) 0.10 eV below HSE06's conduction-band bottom.", "At a charge of +4, with one unpaired electron and 42% of the atoms' spin on one Ta, it has 4 P at 2.36 to 2.42 Å. At a charge of +2, with three unpaired electrons and 57% of the atoms' spin on one Ta, it has 3 Al at 2.66 Å, 6 P at 2.68 to 2.78 Å and 1 In at 2.78 Å. At a charge of +1, with two unpaired electrons and 58% of the atoms' spin on one Ta, it has 3 Al at 2.59 to 2.66 Å, 6 P at 2.67 to 2.86 Å and 1 In at 2.73 Å. At a charge of 0, with one unpaired electron and 59% of the atoms' spin on one Ta, it has 3 Al at 2.60 Å, 6 P at 2.68 to 2.84 Å and 1 In at 2.72 Å. At a charge of −1, it has 3 Al at 2.57 Å, 1 In at 2.70 Å and 6 P at 2.71 to 2.83 Å.", "The defect's own relaxation in DD-RSH-CAM gained 0.00 eV at +5, 0.01 eV at +4, 0.02 eV at +3, 0.02 eV at +2, 0.02 eV at +1, 0.02 eV at 0 and 0.02 eV at −1.", "At a charge of +1 the defect can capture a hole from the valence-band top, which frees 1.38 eV. The atoms then move, by 1.4 amu^½ Å in mass-weighted distance, and give 0.16 eV to phonons, so the emission peaks at 1.22 eV. Of that relaxation, 0.06 eV is the correction for the cell's size, mostly for the ions' polarisation beyond it. The motion and its forces are only those within the cell. By the forces that set off that motion, the phonons' mean energy is 39 meV, and so the Huang–Rhys factor is 4.1. That makes the band 0.19 eV wide at half its height in the cold, and 0.23 eV at 300 K. The two states' parabolas cross 2.3 eV up, which is the classical barrier to capture without light. Any error in DD-RSH-CAM's gap passes into these energies. Stiff modes rule the phonons' mean energy, so the Huang–Rhys factor is a lower bound. This isn't the light of a transition within Ta's own d or f shells, which wasn't calculated. This hybrid's light, as it's calculated here, wasn't checked against measurement.", "Where Ta has a partly filled d or f shell, its levels are less sure, since its starting structures and spins come from semilocal functionals, and a hybrid too can misplace such a shell. That near the valence-band top, and at so high a charge, (+4/+2) may not lie in the gap at all, given the error of the correction for the cell's size."]}, "run_times": ["HSE06 single point, with a search for lower states, in our DFT code, 2 runs (48 to 49 atoms): 54 to 85 s each on 8 vCPUs (AMD EPYC, Intel Xeon).", "HSE06 relaxation, with a search for lower states, in our DFT code, 8 runs (48 to 49 atoms): 34 to 802 s each on 8 vCPUs (AMD EPYC, Intel Xeon).", "HSE06 band edges of the host in our DFT code, 2 runs (8 atoms): 5 to 9 s each on 16 vCPUs (AMD EPYC).", "HSE06 relaxation of the host's own cell in our DFT code (8 atoms): 13 s on 8 vCPUs (AMD EPYC).", "DD-RSH-CAM single point, with a search for lower states, in our DFT code, 2 runs (48 to 49 atoms): 67 to 318 s each on 8 vCPUs (AMD EPYC, Intel Xeon).", "DD-RSH-CAM relaxation, with a search for lower states, in our DFT code, 8 runs (48 to 49 atoms): 33 to 1,368 s each on 8 vCPUs (AMD EPYC, Intel Xeon).", "DD-RSH-CAM band edges of the host in our DFT code, 2 runs (8 atoms): 6 to 10 s each on 16 vCPUs (AMD EPYC).", "DD-RSH-CAM relaxation of the host's own cell in our DFT code (8 atoms): 36 s on 8 vCPUs (Intel Xeon).", "HSE06 single point of a reference in our DFT code (1 atoms): 13 s on 8 vCPUs (AMD EPYC).", "r²SCAN single point, with a search for lower states, in our DFT code, 6 runs (48 to 49 atoms): 22 to 123 s each on 8 vCPUs (AMD EPYC, Intel Xeon).", "r²SCAN single point of a reference in our DFT code (1 atoms): 5 s on 8 vCPUs (Intel Xeon).", "G₀W₀ of the host in our DFT code (8 atoms): 8 s on 16 vCPUs (Intel Xeon).", "G₀W₀ of a doped supercell in our DFT code (49 atoms): 45 s on 16 vCPUs (Intel Xeon)."]}